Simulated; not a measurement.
{"formula": "MgHgSeS", "space_group": "R3m", "property": "surface energy and band edges", "of": {"face": "(1 0 -1 4)", "terminations": ["half a plane of Mg, with Hg at 0.13 Å beneath it as cut", "half a plane of Mg, with S at 1.34 Å beneath it as cut"]}, "method": {"name": "r²SCAN+rVV10 on a slab", "program": "dft"}, "notes": ["The cut leaves half of one plane on each side, and a face that ends in a whole plane can have very different values.", "The cut breaks 5.7 Hg–Se (2.63 Å), 4.3 Mg–S (2.49 Å) and 1.4 Mg–Se (2.57 Å) bonds per nm², for the two new faces together.", "The slab's two sides differ, so its energy and stress are their means, and any pair of numbers is in the order of the terminations.", "The slab is bare and stoichiometric. A learned potential (PET-OMat) chose its cut.", "The values leave out spin–orbit coupling.", "The remaining notes are on the crystal's structure and ground state.", "Without spin–orbit coupling, a narrow gap in r²SCAN+rVV10 of a compound of Sb, Te, Hg or Tl can be too wide as well as too narrow."], "caution": "Some of these results are doubtful; see the notes after them.", "structure": {"cell": {"a": 4.172, "c": 20.421}, "sites": [["Mg", "3a", 0, 0, 0], ["Hg", "3a", 0, 0, 0.4888], ["Se", "3a", 0, 0, 0.8739], ["S", "3a", 0, 0, 0.3639]], "relaxed_in": "r²SCAN+rVV10", "starting_structure": "a calculated one from the Alexandria database", "slab": {"atoms": 56, "thickness_A": 20.6, "surface_cell": {"a": 8.34, "b": 8.34, "gamma": 90.0}}}, "values": {"mean_surface_energy_J_per_m2": null, "ionisation_energy_eV": null, "electron_affinity_eV": null}, "ground_state": {"method": "r²SCAN+rVV10", "program": "dft", "energy_above_hull_meV_per_atom": 99, "magnetic_order": "none"}, "notes_on_the_results": {"notes": ["As cut, the slab seems to have an electric field inside, from a polar cut or from charge that passes between its sides, and it wasn't relaxed. Another termination of this face needn't have one. Such a field tilts a slab's levels, and makes its energy depend on its thickness. So its figures are unreliable, and none is given as a value."], "on_the_method": {"known_error": "None applies, since it gives no value."}}, "run_times": {"this_property": ["The learned potential PET-OMat, first guess at the structure, which DFT may not use (4 atoms): 10 s on 4 vCPUs (AMD EPYC).", "The learned potential PET-OMat, screening and relaxations of candidate slabs, 5 runs (at most 128 atoms): from 28 s (1 face) to 3.0 min (12 faces) on 16 vCPUs, summing to 5.5 min.", "r²SCAN+rVV10 relaxation in a fixed cell (28 atoms, 16 k-points, cell with vacuum, 6 steps): 1.9 min on 4 vCPUs (Intel Xeon 6975P-C).", "r²SCAN+rVV10 relaxation in a fixed cell, 3 runs (cell with vacuum): from 33 s (20 atoms, 18 k-points, 9 steps) to 71 s (40 atoms, 16 k-points, 8 steps) on 16 vCPUs (AMD EPYC), summing to 2.5 min.", "r²SCAN+rVV10 single point, 9 runs: from 10 s (4 atoms, 272 k-points) to 95 s (4 atoms, 2,002 k-points) on 4 vCPUs, summing to 6.5 min.", "r²SCAN+rVV10 single point, 20 runs: from 14 s (28 atoms, 9 k-points, cell with vacuum) to 3.7 min (56 atoms, 49 k-points, cell with vacuum) on 16 vCPUs, summing to 22 min.", "r²SCAN+rVV10 single point with band energies, 2 runs (cell with vacuum): 51 s (28 atoms, 28 k-points, bands at 26 k-points) and 64 s (40 atoms, 16 k-points, bands at 20 k-points) on 16 vCPUs (AMD EPYC).", "r²SCAN+rVV10 single point with band energies (4 atoms, 196 k-points, bands at 1 k-point): 8 s on 4 vCPUs (AMD EPYC).", "HSE06 single point with band energies (4 atoms, 196 k-points, bands at 1 k-point): 23 s on 16 vCPUs (AMD EPYC).", "HSE06 single point (28 atoms, 9 k-points, cell with vacuum): 71 s on 16 vCPUs (AMD EPYC).", "Together these used 9.4 vCPU-hours.", "These runs were for 9 cuts of its faces together."]}}